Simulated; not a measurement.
{"formula": "CaY2IrO6", "space_group": "P2_1/c", "property": "electric field gradients and quadrupole couplings", "method": {"name": "r²SCAN", "program": "dft", "known_error": "These runs use the DFT code's usual PAW data, as the ground state did."}, "notes": ["The gradients are for atoms at rest. Vzz is the tensor's principal value of largest size. A coupling is the size of eQVzz/h, for the isotope's tabulated quadrupole moment Q (Stone, IAEA, INDC(NDS)-0833, 2021). A site's number counts its element's sites in the structure's order.", "Spin–orbit coupling is left out, which can move the gradients at and beside Ir. In our tests it moved some heavy elements' by next to nothing, and Bi's in Bi₂Se₃ by over half.", "The gradients are those of the magnetic state, whose order, uneven filling of the orbitals or slight distortion can give a site a gradient or an asymmetry that the structure's symmetry forbids. Where it makes a site's atoms differ, the largest is given. An NQR line leaves out the hyperfine field of that order, which would split it.", "The gradient at Ir depends on how its open d shell is filled, which spin–orbit coupling, left out here, can change. In our tests on four salts of Fe with nearly degenerate d orbitals, the splittings were mostly 1.6 to 3 times too large.", "The remaining notes are on the crystal's structure and ground state.", "The magnetic orders were compared without spin–orbit coupling, which is strong on Ir, and can change which is lowest.", "r²SCAN can choose the wrong magnetic order, or give one to a crystal that really has none."], "caution": "Some of these results are doubtful; see the notes after them.", "structure": {"cell": {"a": 5.459, "b": 5.807, "c": 9.692, "beta": 124.71}, "sites": [["Y", "4e", 0.2271, 0.0668, 0.7453], ["Ca", "2a", 0, 0, 0], ["Ir", "2d", 0.5, 0, 0.5], ["O", "4e", 0.1382, 0.1735, 0.4419], ["O", "4e", 0.259, 0.7077, 0.4232], ["O", "4e", 0.4094, 0.0745, 0.2667]], "relaxed_in": "r²SCAN", "starting_structure": "a guess, made by putting other elements into a known structure and scaling its cell"}, "values": {"sites": {"Y": {"Vzz_1e21_V_per_m2": -11.5, "asymmetry": 0.66}, "Ca": {"Vzz_1e21_V_per_m2": -1.84, "asymmetry": 0.45, "isotope": "43Ca", "quadrupole_coupling_size_MHz": 1.82, "highest_NQR_line_MHz": 0.382}, "Ir": {"Vzz_1e21_V_per_m2": -33.1, "asymmetry": 0.3, "isotope": "191Ir", "quadrupole_coupling_size_MHz": 652, "highest_NQR_line_MHz": 331}, "O1": {"Vzz_1e21_V_per_m2": 6.74, "asymmetry": 0.45, "isotope": "17O", "quadrupole_coupling_size_MHz": 4.17, "highest_NQR_line_MHz": 1.21}, "O2": {"Vzz_1e21_V_per_m2": 7.48, "asymmetry": 0.86, "isotope": "17O", "quadrupole_coupling_size_MHz": 4.63, "highest_NQR_line_MHz": 1.25}, "O3": {"Vzz_1e21_V_per_m2": 8.69, "asymmetry": 0.18, "isotope": "17O", "quadrupole_coupling_size_MHz": 5.38, "highest_NQR_line_MHz": 1.6}}}, "ground_state": {"method": "r²SCAN", "program": "dft", "energy_above_hull_meV_per_atom": 95, "magnetic_order": "antiferromagnetic", "kind_of_order_is_decided_in_this_method": false}, "notes_on_the_results": {"notes": ["By Löwdin's projections in the DFT code, Ir's d orbitals hold 7.01 electrons, and dxy + dx²−y² − (dxz + dyz)/2 − dz² is −0.57, with z along the axis of Vzz. These counts move charge from anions to cations, so they compare only between sites with like neighbours, and to about 0.03 electron. A positive imbalance makes Vzz more positive, but uneven p orbitals, which aren't counted, often outweigh it.", "The gradient at Ir is less sure than the known error says.", "Where the asymmetry is near 1, Vzz's sign and axis say little.", "The remaining notes are on the crystal's structure and ground state.", "The crystal's relaxation moved far from the starting structure.", "The magnetic order is undecided, since the lowest states are too close to rank with confidence.", "The gap depends on the order: in r²SCAN and on the same k-points, another state, with a net moment of 1.0 μB per formula unit, has a gap that is 0.19 eV narrower.", "Without a U, the gap in r²SCAN of a compound with moments on an open d shell can be several times too narrow.", "We don't give the band gap with spin–orbit coupling, which is in doubt."]}, "run_times": {"this_property": ["r²SCAN single point with electric field gradients (40 atoms, 200 k-points, spin-polarised): 4.7 min on 16 vCPUs (Intel Xeon).", "r²SCAN single point (40 atoms, 200 k-points, spin-polarised): 3.3 min on 16 vCPUs (AMD EPYC).", "Together these used 2.1 vCPU-hours."]}}